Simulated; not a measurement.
{"material": "amorphous SiO₂/largely crystalline HfO₂ with an oxide layer of Ce, at 3.6×10¹⁴ cations/cm²", "family": "thinner and thicker dipole layers between amorphous silica and largely crystalline hafnia", "design": {"dopant": "Ce", "codopant": null, "share": 50, "cations": 4}, "added_cations_1e14_per_cm2": {"Ce": 3.63}, "method": "Learned potentials made this structure. NEP89 quenched the two films, and PET-MAD relaxed them, and then, with every mass set to 25 u, melted the middle of the stack at 5000 K, held it at 3200 K for 4.5 ps, cooled it to 1400 K in 9 ps and then to 100 K, and relaxed it. r²SCAN at 500 eV (PAW, Γ point, dipole correction) then relaxed it for up to 12 steps, towards 0.12 eV/Å. Atoms tagged 0 stayed where the potentials put them, and those tagged 2 moved as one body. The undoped stacks' and crystalline oxides' values were calculated beforehand in the DFT code, with the same PAW files. A threshold shift is the vacuum step of a blank, which is the same stack with a layer of HfO₂, less this stack's. The blank's layer has as many cations as this one. What HSE06 adds to the blank is taken from a blank with eight. No cell was tested for whether bonds still join the silica to the hafnia.", "check_against_measurements": "At this dose the method failed its check. With La, Al and Y, mean shifts from the blank were 0.165 V off, where predicting no shift gives 0.166, though the three came out in the measured order. From the stack with no layer, which wasn't the check's zero, they were 0.05 V off. The measured values were interpolated or scaled from other doses, and the other elements and quantities are unchecked at this one. No measured shift was compared for Ce.", "limits": "There is no silicon channel, gate metal or fixed charge, and the layer was put at the interface by hand. The potentials have no explicit long-range electrostatics. PET-MAD's energies favour large dipoles more than r²SCAN's do, so it probably exaggerates differences between layers. The slab's free faces can set its gap. The melt's height is fixed by an assumed volume for each oxide, which the added thickness mostly repeats.", "note": "This is one small glass. Its step scatters from glass to glass by 0.6 to 1.2 V, depending on the layer, so only the mean of many is a prediction. A state's shares are as the DFT code divides it among the atoms, and another division would give other shares.", "zero_of_the_shifts": "The blank only adds HfO₂ to HfO₂, which should shift nothing, yet its vacuum step lies 0.21 ± 0.05 V from that of the stack with no layer, for an unknown cause. So the zero of these shifts is unsure by about that much, and those from the blank were mostly more negative than the measured ones.", "threshold_shift_of_all_cells_V": {"mean": -0.343, "standard_error": 0.061, "cells": 125, "mean_from_the_stack_with_no_layer": -0.133}, "r2SCAN": {"vacuum_step_hafnia_less_silica_eV": -1.828, "slab_gap_eV": 1.721, "highest_filled_state_shares": {"Si": 0.02, "O": 0.93, "Hf": 0.01, "Ce": 0.03}, "lowest_empty_state_shares": {"Si": 0.0, "O": 0.04, "Hf": 0.0, "Ce": 0.95}, "threshold_shift_V": 0.084, "largest_force_left_eV_per_angstrom": 0.11, "dopants": {"Ce": {"effective_coordination_number": 4.84, "oxygen_bond_angstrom": 2.211, "share_of_its_oxygens_on_Si": 0.53, "share_of_its_oxygens_on_Hf": 0.59}}, "Si_O_Si_bridges": 40, "oxygens_on_one_Si": 16, "O_O_bonds": 0}, "structure_from_the_learned_potentials": {"cell_angstrom": [10.5, 10.5, 28.0], "elements": "Si O O O O O O Si O Si O O Si O Si Si O O O O O O O Si O Si Si Si O Si O O Si O Si O O O Si Si O O O O O O Si Si O O O O O O Si Si O O O O O Si Si O O O O Si O Si O Si O Hf Hf O Hf Hf Hf O O Hf Hf O O Hf Hf O Hf O O O O O O O Hf O Hf Hf O O O Hf O O O O O O Hf O O Hf O O O Hf O O O Hf O O O Hf O Hf O O O O O O O Hf Hf O Hf Hf O O O O O O Ce O Ce Ce O O O O O Ce", "tags": "000101010101000101100110101010011100000101101001111000110010110010111110122221212221221211212122211112212211221111111222222112211121212112212111111111111111", "positions_angstrom": [[4.192, 7.309, 6.202], [10.113, 2.678, 6.878], [5.676, 0.878, 5.08], [2.33, 5.404, 10.608], [7.445, 2.252, 6.586], [3.746, 10.053, 11.898], [2.158, 2.069, 6.357], [6.994, 1.325, 15.159], [2.629, 6.923, 5.975], [2.889, 2.863, 14.602], [1.363, 6.406, 8.303], [1.312, 7.742, 10.596], [7.486, 5.762, 8.537], [6.693, 7.176, 8.424], [5.198, 10.013, 5.9], [8.606, 0.282, 9.737], [8.448, 8.192, 6.336], [7.714, 5.168, 10.009], [4.179, 7.549, 12.547], [10.499, 6.681, 5.935], [5.989, 3.708, 5.213], [3.763, 3.299, 9.997], [10.237, 5.661, 10.396], [3.377, 1.341, 7.153], [1.265, 10.444, 12.519], [1.363, 6.176, 6.675], [0.446, 0.953, 11.438], [5.959, 2.256, 5.963], [6.692, 1.144, 13.544], [1.162, 3.162, 7.039], [6.44, 9.789, 6.921], [4.527, 4.788, 11.978], [1.144, 6.291, 9.899], [10.104, 0.086, 10.37], [8.837, 1.728, 7.183], [5.156, 6.067, 5.843], [8.263, 9.516, 8.739], [6.666, 4.734, 7.583], [5.213, 7.354, 9.04], [2.654, 8.956, 15.687], [4.788, 8.552, 5.296], [3.752, 7.767, 15.904], [4.738, 5.881, 9.607], [4.737, 2.256, 7.063], [7.526, 0.469, 10.945], [1.644, 3.34, 8.594], [6.424, 5.077, 5.989], [7.298, 10.484, 12.5], [2.992, 9.833, 14.354], [4.142, 3.928, 14.69], [4.049, 6.748, 18.874], [8.926, 6.031, 7.853], [8.643, 1.626, 8.791], [3.774, 10.405, 6.569], [3.868, 4.851, 10.52], [8.79, 5.626, 11.156], [4.245, 7.67, 7.8], [7.83, 5.786, 5.488], [5.086, 8.467, 10.201], [1.404, 4.589, 6.352], [6.448, 6.029, 14.098], [2.828, 0.268, 13.033], [8.938, 6.659, 6.343], [8.978, 0.225, 6.571], [10.002, 2.005, 12.168], [2.813, 1.052, 8.65], [8.843, 4.688, 12.5], [2.501, 2.371, 9.57], [1.678, 1.799, 10.812], [4.839, 8.81, 11.773], [5.942, 1.796, 16.362], [8.029, 9.513, 7.129], [8.674, 7.031, 18.362], [9.576, 1.489, 22.493], [4.329, 9.322, 21.392], [0.83, 7.884, 22.916], [6.078, 1.487, 22.493], [9.75, 0.273, 18.776], [9.576, 6.738, 22.492], [9.697, 5.251, 14.868], [2.578, 8.206, 21.099], [7.826, 9.325, 21.395], [2.578, 6.735, 22.489], [4.352, 9.594, 19.296], [0.824, 5.443, 22.858], [0.828, 4.072, 21.39], [4.57, 5.708, 13.672], [7.822, 5.445, 22.865], [4.297, 3.062, 17.098], [0.834, 1.442, 18.396], [7.829, 2.638, 22.919], [6.03, 9.607, 17.31], [6.078, 2.958, 21.104], [4.319, 4.214, 19.192], [7.829, 7.887, 22.92], [4.327, 7.884, 22.918], [7.826, 4.075, 21.393], [4.268, 1.564, 18.507], [8.378, 6.482, 13.8], [7.857, 8.441, 17.278], [2.859, 9.73, 17.116], [2.578, 2.955, 21.098], [4.326, 2.634, 22.918], [2.434, 0.38, 18.771], [7.823, 0.196, 22.868], [9.566, 0.236, 20.908], [7.763, 0.007, 15.632], [8.271, 6.993, 11.845], [0.83, 2.634, 22.917], [2.573, 0.231, 20.907], [2.478, 5.39, 18.758], [6.192, 9.299, 12.474], [7.776, 9.624, 19.237], [7.745, 3.224, 17.299], [10.357, 1.21, 14.867], [0.88, 9.592, 19.335], [2.501, 6.176, 13.979], [0.828, 9.322, 21.391], [9.576, 8.21, 21.104], [6.073, 0.235, 20.908], [0.824, 0.193, 22.86], [4.328, 4.073, 21.391], [2.574, 5.481, 20.906], [2.863, 4.576, 17.005], [6.016, 4.291, 17.199], [6.078, 6.736, 22.492], [6.072, 5.484, 20.906], [5.897, 5.54, 18.798], [7.876, 1.588, 18.451], [9.46, 4.142, 17.241], [4.328, 0.193, 22.863], [9.582, 9.6, 17.223], [6.079, 8.209, 21.104], [10.407, 7.381, 13.429], [9.565, 5.485, 20.907], [6.104, 0.441, 18.754], [9.709, 5.429, 18.72], [9.577, 2.96, 21.104], [2.578, 1.486, 22.49], [4.533, 8.286, 17.696], [4.327, 5.442, 22.862], [1.462, 3.655, 14.503], [7.723, 4.447, 19.189], [0.869, 4.315, 19.373], [0.93, 6.341, 17.812], [3.052, 1.814, 13.343], [9.745, 9.731, 14.885], [6.197, 7.107, 17.574], [1.116, 5.804, 15.58], [9.811, 3.087, 13.965], [1.206, 8.335, 15.421], [8.695, 9.919, 13.043], [7.964, 2.677, 15.304], [3.037, 2.017, 15.973], [8.398, 7.844, 15.404], [1.696, 7.8, 12.66]]}, "structure_after_r2SCAN": {"cell_angstrom": [10.5, 10.5, 28.0], "elements": "Si O O O O O O Si O Si O O Si O Si Si O O O O O O O Si O Si Si Si O Si O O Si O Si O O O Si Si O O O O O O Si Si O O O O O O Si Si O O O O O Si Si O O O O Si O Si O Si O Hf Hf O Hf Hf Hf O O Hf Hf O O Hf Hf O Hf O O O O O O O Hf O Hf Hf O O O Hf O O O O O O Hf O O Hf O O O Hf O O O Hf O O O Hf O Hf O O O O O O O Hf Hf O Hf Hf O O O O O O Ce O Ce Ce O O O O O Ce", "tags": "000101010101000101100110101010011100000101101001111000110010110010111110122221212221221211212122211112212211221111111222222112211121212112212111111111111111", "positions_angstrom": [[4.192, 7.309, 6.202], [10.113, 2.678, 6.878], [5.676, 0.878, 5.08], [2.356, 5.431, 10.631], [7.445, 2.252, 6.586], [3.798, 10.098, 11.825], [2.158, 2.069, 6.357], [7.133, 1.365, 15.115], [2.629, 6.923, 5.975], [2.989, 2.921, 14.527], [1.363, 6.406, 8.303], [1.322, 7.754, 10.573], [7.486, 5.762, 8.537], [6.693, 7.176, 8.424], [5.198, 10.013, 5.9], [8.638, 0.279, 9.719], [8.448, 8.192, 6.336], [7.72, 5.175, 10.011], [4.258, 7.603, 12.523], [10.499, 6.681, 5.935], [5.989, 3.708, 5.213], [3.775, 3.311, 9.997], [10.27, 5.635, 10.374], [3.377, 1.341, 7.153], [1.327, 10.461, 12.499], [1.363, 6.176, 6.675], [0.475, 0.94, 11.404], [5.959, 2.256, 5.963], [6.812, 1.186, 13.508], [1.162, 3.162, 7.039], [6.44, 9.789, 6.921], [4.583, 4.825, 11.965], [1.164, 6.291, 9.892], [10.151, 0.068, 10.326], [8.837, 1.728, 7.183], [5.156, 6.067, 5.843], [8.263, 9.516, 8.739], [6.666, 4.734, 7.583], [5.213, 7.354, 9.04], [2.835, 9.009, 15.589], [4.788, 8.552, 5.296], [3.962, 7.845, 15.768], [4.741, 5.887, 9.6], [4.737, 2.256, 7.063], [7.575, 0.489, 10.929], [1.644, 3.34, 8.594], [6.424, 5.077, 5.989], [7.382, 10.504, 12.477], [3.144, 9.946, 14.299], [4.259, 3.966, 14.627], [4.19, 6.8, 18.752], [8.926, 6.031, 7.853], [8.643, 1.626, 8.791], [3.774, 10.405, 6.569], [3.888, 4.859, 10.521], [8.824, 5.63, 11.124], [4.245, 7.67, 7.8], [7.83, 5.786, 5.488], [5.127, 8.494, 10.178], [1.404, 4.589, 6.352], [6.551, 6.087, 14.083], [2.901, 0.332, 12.963], [8.938, 6.659, 6.343], [8.978, 0.225, 6.571], [10.004, 1.972, 12.124], [2.813, 1.052, 8.65], [8.878, 4.697, 12.468], [2.518, 2.381, 9.559], [1.704, 1.811, 10.81], [4.906, 8.865, 11.739], [6.061, 1.83, 16.294], [8.029, 9.513, 7.129], [8.907, 7.128, 18.234], [9.72, 1.563, 22.4], [4.472, 9.396, 21.299], [0.974, 7.957, 22.823], [6.221, 1.561, 22.4], [9.914, 0.347, 18.688], [9.72, 6.812, 22.399], [9.78, 5.275, 14.811], [2.722, 8.28, 21.006], [7.97, 9.399, 21.302], [2.722, 6.809, 22.396], [4.5, 9.646, 19.201], [0.968, 5.516, 22.765], [0.971, 4.146, 21.297], [4.675, 5.771, 13.637], [7.966, 5.519, 22.772], [4.431, 3.115, 16.995], [0.994, 1.506, 18.317], [7.972, 2.711, 22.826], [6.175, 9.676, 17.222], [6.222, 3.032, 21.01], [4.45, 4.269, 19.099], [7.973, 7.96, 22.826], [4.471, 7.957, 22.825], [7.97, 4.149, 21.3], [4.403, 1.62, 18.418], [8.48, 6.532, 13.758], [8.019, 8.531, 17.196], [3.004, 9.753, 17.034], [2.722, 3.029, 21.005], [4.469, 2.708, 22.824], [2.589, 0.433, 18.677], [7.966, 0.27, 22.774], [9.709, 0.31, 20.815], [7.922, 0.06, 15.581], [8.358, 7.02, 11.808], [0.974, 2.708, 22.824], [2.717, 0.305, 20.814], [2.627, 5.448, 18.658], [6.242, 9.347, 12.469], [7.925, 9.692, 19.14], [7.904, 3.306, 17.234], [10.51, 1.281, 14.808], [1.027, 9.653, 19.24], [2.613, 6.21, 13.93], [0.972, 9.396, 21.298], [9.72, 8.284, 21.011], [6.217, 0.309, 20.814], [0.968, 0.267, 22.767], [4.471, 4.147, 21.297], [2.718, 5.555, 20.813], [2.994, 4.63, 16.905], [6.156, 4.346, 17.111], [6.222, 6.809, 22.399], [6.215, 5.558, 20.813], [6.027, 5.591, 18.706], [8.017, 1.666, 18.37], [9.616, 4.216, 17.16], [4.472, 0.266, 22.77], [9.753, 9.686, 17.13], [6.222, 8.282, 21.011], [10.534, 7.365, 13.419], [9.709, 5.559, 20.814], [6.242, 0.51, 18.657], [9.856, 5.499, 18.645], [9.721, 3.033, 21.011], [2.722, 1.56, 22.397], [4.699, 8.346, 17.599], [4.471, 5.515, 22.769], [1.568, 3.724, 14.428], [7.872, 4.539, 19.094], [1.016, 4.389, 19.28], [1.091, 6.4, 17.7], [3.124, 1.886, 13.248], [9.912, 9.79, 14.809], [6.385, 7.183, 17.551], [1.196, 5.865, 15.508], [9.916, 3.129, 13.888], [1.392, 8.382, 15.307], [8.774, 9.907, 12.998], [8.105, 2.715, 15.255], [3.147, 2.066, 15.892], [8.563, 7.906, 15.332], [1.804, 7.817, 12.598]]}, "run_times": ["melt and quench of 2 cells with the learned potential PET-MAD, 64 runs (156 atoms): 2,606 to 5,207 s each on 4 vCPUs (AMD EPYC, Intel Xeon).", "r²SCAN relaxation, 128 runs (156 atoms): 310 to 4,120 s each on 16 vCPUs (AMD EPYC, Intel Xeon).", "HSE06 single point, 4 runs (156 atoms): 414 to 1,351 s each on 16 vCPUs (AMD EPYC)."]}